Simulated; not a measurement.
{"formula": "C12H16N2", "space_group": "P2_1/c", "property": "relaxed structure and formation energy", "method": {"name": "r²SCAN+rVV10", "program": "dft", "known_error": "On molecular and organic crystals with hydrogen in our tests, none with a Hubbard U, it put 14 formation energies 0.1 eV per atom below their measured enthalpies, and made volumes 5% too small, on average. Its competing phases and elements may have used any of our builds. Put on one zero, their energies agreed within 0.13 meV per atom in nine of ten, but about one magnetic run in fifty ended in another state."}, "notes": ["The hull is built from a list of measured and predicted phases of these elements, in the same method. Most of those were relaxed by a learned potential and then loosely by DFT, which in a few left the potential's cell as it was.", "The formation energy leaves out zero-point energy, which matters with so much hydrogen.", "The cohesive energy is relative to free atoms, and not to free molecules.", "An organic compound can lie far above the hull and still keep, since its bonds change only over high barriers.", "The groups are judged by their atoms' distances, and leave out bonds to metals.", "A label such as C1 counts that element's sites, in the structure's order.", "The formation energy is relative to graphite, H₂ molecules and N₂ molecules.", "Our list of phases has no other structure of this formula, so none was compared.", "In a crystal of molecules, the gap in r²SCAN+rVV10 was typically 35 to 45% narrower than by G₀W₀ in our tests."], "structure": {"cell": {"a": 7.09, "b": 8.14, "c": 10.563, "beta": 120.91}, "sites": [["C", "4e", 0.003, 0.079, 0.045], ["C", "4e", 0.1218, 0.0346, 0.2011], ["C", "4e", 0.1202, 0.2221, 0.0205], ["C", "4e", 0.2295, 0.6338, 0.4962], ["C", "4e", 0.22, 0.1417, 0.6317], ["C", "4e", 0.3649, 0.2437, 0.1078], ["H", "4e", 0.0369, 0.2595, 0.9055], ["H", "4e", 0.2188, 0.748, 0.4391], ["H", "4e", 0.2172, 0.1542, 0.7329], ["H", "4e", 0.1994, 0.0179, 0.5891], ["H", "4e", 0.3278, 0.6557, 0.6149], ["H", "4e", 0.3114, 0.5409, 0.4671], ["H", "4e", 0.4601, 0.1543, 0.1934], ["H", "4e", 0.4427, 0.2078, 0.5505], ["N", "4e", 0.2129, 0.0039, 0.3254]], "relaxed_in": "r²SCAN+rVV10", "before_relaxation": {"source": "a measured one from the Crystallography Open Database", "space_group": "P2_1/c", "cell": {"a": 7.383, "b": 8.219, "c": 11.159, "beta": 120.32}, "sites": [["C", "4e", 0.0058, 0.0792, 0.0415], ["C", "4e", 0.1116, 0.0329, 0.1901], ["C", "4e", 0.1332, 0.2127, 0.0232], ["C", "4e", 0.2181, 0.6417, 0.5036], ["C", "4e", 0.2227, 0.1499, 0.6234], ["C", "4e", 0.3656, 0.234, 0.1128], ["H", "4e", 0.0781, 0.2451, 0.9263], ["H", "4e", 0.2086, 0.7346, 0.4485], ["H", "4e", 0.2105, 0.1546, 0.7059], ["H", "4e", 0.2124, 0.0416, 0.586], ["H", "4e", 0.2881, 0.6721, 0.5998], ["H", "4e", 0.2961, 0.5572, 0.4905], ["H", "4e", 0.4408, 0.158, 0.1887], ["H", "4e", 0.4426, 0.229, 0.5687], ["N", "4e", 0.1895, 0.0033, 0.3052]]}}, "values": {"formation_energy_eV_per_atom": 0.015, "energy_above_hull_meV_per_atom": 220, "cohesive_energy_eV_per_atom": 4.63, "band_gap_eV": 5.84, "gap_is_direct": false, "least_direct_gap_eV": 5.85, "density_g_per_cm3": 1.2, "volume_Å3_per_atom": 8.72, "magnetic_order": "none", "covalent_groups_of_non_metals_per_formula_unit": {"C12H16N2": 1}, "dimensions_of_bonding": 0, "is_polar": false, "nearest_neighbours_Å": {"C–H": 1.08, "C–N": 1.15, "C–C": 1.46}, "neighbours": {"C1": "4 C at 1.46 to 1.59 Å", "C2": "1 N at 1.15 Å and 1 C at 1.46 Å (N–C–C 178°)", "C3": "1 H at 1.09 Å and 3 C (2 at 1.50 and 1 at 1.53 Å)", "C4": "3 H at 1.09 Å and 1 C at 1.54 Å", "C5 and C6": "2 H at 1.08 Å (116° apart) and 2 C at 1.50 Å (C–C–C 60°)", "H1, H2, H3, H4, H5, H6, H7 and H8": "1 C at 1.08 to 1.09 Å", "N": "1 C at 1.15 Å"}, "lowest_mixture_of_other_formulas": [{"formula": "CH4", "space_group": "I-43m", "share_of_atoms": 0.417, "formation_energy_eV_per_atom": -0.258, "structure_is_from": "the Materials Project"}, {"formula": "C", "share_of_atoms": 0.317}, {"formula": "NH3", "space_group": "P2_13", "share_of_atoms": 0.267, "formation_energy_eV_per_atom": -0.365, "structure_is_from": "the Materials Project"}], "energy_above_that_mixture_meV_per_atom": 220}, "measured": ["Measured at an unlisted temperature: a = 7.383 Å, b = 8.219 Å, c = 11.159 Å and β = 120.32° (New Journal of Chemistry, 2001; COD 7051167). The relaxed volume is 10.5% smaller. In the measured cell, the relaxed fractional coordinates put every atom but H within 0.21 Å of its measured place, and every H within 0.36 Å. A measured place of H is often rough, above all where it was found with X-rays, which hardly see H and put it too near the atom that it is bonded to."], "notes_on_the_results": {"notes": ["DFT reaches this structure both by itself and after a learned potential has taken the relaxation's first steps. No distortion of lower symmetry was looked for, except any that an order of spins or orbitals brings, so the crystal may be unstable against one.", "Its volume ends 11% smaller than in the measured structure from which it began. The calculation leaves out thermal and zero-point expansion.", "The strongest bonds, judged by their lengths, form separate C₁₂H₁₆N₂ groups, and the shortest contact between those is H–H at 2.37 Å. Between atoms other than H it is C–N at 3.31 Å.", "No moments survive from a start with parallel spins.", "The band gap is indirect, from the zone-boundary point k = (0.5, 0, 0) to Γ. The least direct gap lies at the zone-boundary point k = (0.5, 0, 0). Here k is in the reciprocal axes of the conventional cell."]}, "run_times": {"relaxation_and_ground_state": ["The learned potential PET-MAD, first guess at the structure, which DFT may not use (60 atoms): 34 s on 4 vCPUs (AMD EPYC).", "r²SCAN+rVV10 single point, 2 runs (60 atoms, spin-polarised): 5 s (18 k-points) and 12 s (3×3×3 k-mesh) on 16 vCPUs (AMD EPYC).", "r²SCAN+rVV10 relaxation, 4 runs (60 atoms): from 12 s (72 k-points, 2 steps) to 21 s (12 k-points, 10 steps) on 16 vCPUs, summing to 68 s.", "r²SCAN+rVV10 single point with band energies, 2 runs (60 atoms, 24 k-points): 9 s (bands at 11 k-points) and 13 s (bands at 64 k-points) on 16 vCPUs (AMD EPYC).", "Together these used 31 vCPU-minutes."]}}